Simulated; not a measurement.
{"material": "amorphous Al₈₂La₁₈ oxide", "nominal_atomic_percent": {"Al": 32.8, "La": 7.2, "O": 60.0}, "how_its_cells_were_made": "The learned potential PET-MAD-S 1.6 cooled 6 melts of about 100 atoms (starting temperature 3200 to 3700 K) at 69 to 81 K/ps, with its pressure corrected to DFT's, to 45% of their starting temperature, and then to 300 K in a few ps. VASP, in r²SCAN+rVV10 without spin, then relaxed each glass's atoms and volume at 0 K. Springs kept the hot anions from pairing. So fast a quench leaves more disorder than a real glass has, and the composition may really crystallise or unmix.", "cell": "Number 2 of 6. One cell's values scatter about the glass's.", "atoms_in_the_cell": {"Al": 33, "La": 7, "O": 60}, "structure": {"method": "A learned potential's quench, last relaxed in r²SCAN+rVV10 by our DFT code.", "cubic_cell_side_angstrom": 10.494, "positions_angstrom": {"Al": [[7.49, 0.55, 2.41], [7.57, 8.36, 7.18], [9.69, 4.7, 3.01], [4.34, 1.25, 8.56], [4.28, 7.3, 7.66], [2.58, 7.53, 3.48], [3.74, 10.33, 0.69], [5.23, 9.62, 6.25], [7.47, 6.82, 2.19], [2.34, 9.85, 7.26], [3.58, 7.32, 0.35], [0.12, 7.01, 1.27], [4.59, 4.66, 8.79], [8.88, 5.96, 8.44], [6.4, 6.93, 9.86], [7.39, 2.72, 4.22], [9.06, 0.28, 8.61], [8.47, 9.09, 0.36], [4.55, 9.4, 3.07], [10.2, 7.69, 4.18], [1.5, 2.83, 4.47], [7.41, 8.93, 4.21], [2.62, 4.53, 0.9], [4.33, 2.28, 2.67], [6.65, 1.04, 10.06], [4.73, 5.97, 2.98], [0.02, 4.27, 10.47], [3.57, 5.41, 5.76], [1.02, 9.3, 9.9], [10.29, 8.16, 7.21], [2.61, 0.3, 4.31], [7.95, 2.94, 7.56], [1.69, 6.14, 9.01]], "La": [[7.29, 3.94, 0.78], [0.6, 5.29, 6.07], [1.23, 2.36, 8.03], [7.17, 5.62, 5.53], [9.9, 0.44, 5.34], [0.33, 1.35, 1.47], [4.7, 2.45, 5.8]], "O": [[2.65, 3.86, 5.92], [10.09, 8.35, 0.19], [8.97, 4.98, 9.89], [2.64, 6.42, 7.48], [2.44, 6.33, 4.76], [5.3, 0.63, 7.25], [7.09, 2.94, 5.96], [4.47, 7.64, 3.59], [7.05, 9.58, 5.78], [1.46, 3.14, 0.32], [7.7, 10.18, 9.6], [10.42, 0.42, 9.67], [7.7, 7.32, 8.76], [0.98, 1.12, 3.7], [6.13, 5.74, 1.91], [3.24, 5.29, 9.85], [9.18, 1.66, 7.55], [8.32, 1.34, 3.75], [9.03, 9.44, 7.49], [5.86, 7.88, 6.92], [0.86, 4.47, 8.69], [7.11, 2.42, 9.06], [6.42, 9.76, 2.99], [3.14, 2.12, 4.03], [8.8, 10.31, 1.54], [0.78, 4.04, 3.45], [3.72, 8.87, 7.0], [4.22, 2.98, 8.37], [9.12, 6.2, 1.92], [2.05, 7.7, 10.03], [9.71, 5.98, 4.39], [2.75, 0.63, 8.41], [5.79, 2.44, 3.63], [2.02, 10.31, 0.48], [0.98, 5.63, 0.6], [0.02, 6.72, 8.25], [0.33, 2.76, 5.83], [6.07, 5.18, 9.64], [7.25, 7.84, 0.75], [8.7, 7.16, 6.53], [4.94, 0.58, 10.05], [4.17, 0.61, 2.18], [3.93, 3.59, 1.64], [4.76, 7.46, 9.43], [3.29, 6.21, 1.83], [4.25, 8.74, 1.21], [0.85, 7.51, 2.79], [4.45, 10.36, 4.79], [7.19, 7.25, 3.84], [4.84, 5.45, 7.16], [1.89, 0.4, 5.95], [8.53, 4.61, 7.33], [9.13, 9.06, 3.97], [6.86, 1.63, 1.18], [4.87, 5.07, 4.52], [0.53, 8.23, 5.63], [2.64, 9.3, 3.41], [1.01, 9.15, 8.1], [9.58, 3.54, 1.42], [8.05, 4.18, 3.58]]}}, "density": {"method": "The volume that VASP's r²SCAN+rVV10 gave after the learned potential's quench.", "known_error": "It was 4% from the measured density (root mean square) in 45 oxide glasses and dense films.", "g_per_cm3": 4.06}, "thermal_conductivity": {"method": "Calculated by the harmonic theory of Allen and Feldman, in r²SCAN+rVV10 without spin, by our plane-wave PAW DFT code. That relaxed the cell's atoms again at its volume, to 0.003 eV/Å, and found its force constants by perturbation theory, at 500 eV and Γ. They were interpolated to 4×4×4 wavevectors, with the long-ranged forces of the Born charges. A mode's diffusivity sums its couplings to the others by the heat flux, and we gave that sum's delta function a Gaussian's standard deviation of 1.4 meV, which is four spacings of the lower half of the modes. The modes have Bose–Einstein statistics, and the structure is frozen at every temperature. Anharmonicity, the long free paths of sound waves, any electrons' heat and a film's interfaces are left out.", "known_error": "It usually reads low, and it failed its check on films. For about 55 bulk oxide glasses at room temperature, it gave a median 0.8 of the measured value, and 0.65 to 1.1 for eight in ten. About a quarter of those were measured as diffusivities, which we multiplied by our own heat capacities. For 19 oxide and nitride films the median was 0.8 too, but that range was 0.5 to 1.6, and it predicted the changes between one laboratory's films no better than assuming none. In–Zn and In–Ga–Zn oxides read 0.45 to 0.75, and no oxide of Hf or Zr could be checked. Other temperatures are nearly unchecked, and the cold values can be much lower still, as Si₃N₄'s was at 100 K.", "at_300_k_w_per_m_k": 1.2, "along_x_y_and_z_at_300_k_w_per_m_k": [1.25, 1.14, 1.22], "by_temperature_w_per_m_k": {"100 K": 0.479, "150 K": 0.744, "200 K": 0.947, "250 K": 1.09, "300 K": 1.2, "400 K": 1.34, "500 K": 1.42, "600 K": 1.46}}, "dielectric_response": {"method": "Perturbation theory in r²SCAN+rVV10 by our DFT code, on a shifted 2×2×2 mesh, with the ions' part from the harmonic modes at Γ. One soft mode can dominate that part in a cell.", "known_error": "These weren't themselves checked against measurements. In 356 oxide cells both constants were a median 2% above those of a method in VASP, whose static constant erred by about 25% against measured oxides. That one was 1.6 to 1.8 times too high for five of nine films with much La or Zr, and only 0.4 to 0.6 of the four highest measured constants, those of Nb₂O₅, SrTa₂O₆, LaLuO₃ and a bismuth borate.", "electronic_dielectric_constant": 3.19, "static_dielectric_constant": 14.2, "mean_born_charges_e": {"Al": 2.78, "La": 3.94, "O": -1.99}}, "run_times": ["r²SCAN+rVV10 relaxation, perturbation theory with a field and Allen–Feldman sums in our DFT code (100 atoms): 433 s on 16 vCPUs (AMD EPYC)."]}